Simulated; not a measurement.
{"property": "adsorption energy", "adsorbate": "SiMe3Cl", "adsorbate_name": "chlorotrimethylsilane", "adsorbate_formula": "C3H9ClSi", "surface": "α-quartz SiO₂(10-10) with 7.6 vicinal silanols per nm²", "series": ["Adsorption of SiMe3Cl on hydroxylated SiO₂, changing its form and face"], "definition": "The energy of the slab with one adsorbate, less those of the relaxed clean slab and the free adsorbate, so that a negative one means binding. It has no zero-point, thermal or spin–orbit term.", "method": "Plane-wave PAW DFT, with a dipole correction and Gaussian smearing of 0.01 eV, extrapolated to none. r²SCAN+rVV10 relaxed the slabs at a cutoff of 570 eV with the Γ point. rev-vdW-DF2, RPBE-D3, HSE06-D3 and ωB97M-V are self-consistent single points on those structures, at 510 eV (570 for ωB97M-V). D3 is the dftd3 library's, with zero damping for RPBE and Becke–Johnson damping for HSE06. The free adsorbate is in a box, at Γ, relaxed from a conformer that the learned potential OrbMol chose. The DFT code's cutoffs are the middle of a smooth edge, and its single points have its search for lower electronic states. The slab's runs have no spin, and that with the adsorbate was tested for a magnetic state.", "slab": "The slab was cut from the bulk crystal, with six planes of Si. Its lowest layers are held at the bulk's places, and their cut bonds are capped with OH. Its top was annealed with the learned potential PET-MAD-S 1.6, and r²SCAN+rVV10 then chose among several forms. Its cell has 30 Si, 70 O and 20 H, and one adsorbate on one side, which is 0.76 per nm².", "search": "The learned potential PET-MAD with D3 and another learned potential proposed poses from 240 starts and 48 further moves. DFT took a few steps in 10 trials, and went on to relax 4. The search was for the whole molecule, and didn't look for its reactions, whose products may lie much lower. Starts were put in contact, so a barrier may lie between the gas and a structure here.", "known_errors": "Against 14 measured energies of small molecules on hydroxylated silica, r²SCAN+rVV10 failed our check. It missed them by 0.51 eV on average (95% of their mean), mostly binding too strongly, and changes between like cases by 0.30 eV (326%). The other methods' errors in the energies were 83% in rev-vdW-DF2, 78% in RPBE-D3, 101% in HSE06-D3 and 93% in ωB97M-V. All but one of those cases set a powder against the best site of a small patch of glass, which has deep hollows and strained Si. They leave out additions across a Si–O bond, by a rule made after the first results. On quartz, the one crystal, r²SCAN+rVV10's error was 5%. None of those adsorbates had Cl or Si. In 76 adsorptions of molecules on silicon and, less often, its oxide and nitride, mostly weak ones, the mean differences from our values corrected to CCSD(T) were 8% (0.05 eV) for r²SCAN+rVV10, 10% for rev-vdW-DF2, 12% for ωB97M-V, 15% for RPBE-D3 and 17% for HSE06-D3. In 70 random cases, two searches that were at least as thorough as this one differed by over 0.05 eV in five (by up to 1.2 eV, or about 50%), and in a sixth only one of them found a minimum with the molecule whole. So a lower structure is missed in a few per cent or more. In 25 cases, 1.3 to 2 times the area moved the energy by 0.02 eV on average (1%), and 0.19 at most. In 27 cases on nine crystalline faces, a slab half as thick again moved it by 0.01 eV on average (1%) and 0.08 at most, but on rutile TiO₂(110) the thickness moved it by up to 0.3 eV (12%).", "adsorption_energy_eV": {"r²SCAN+rVV10": -0.45, "rev-vdW-DF2": -0.39, "RPBE-D3": -0.39, "HSE06-D3": -0.49, "ωB97M-V": -0.47}, "agreement": "The 5 functionals agree on the sign. They span 0.10 eV, or 22% of r²SCAN+rVV10's value.", "in_r²SCAN+rVV10": {"geometry": {"about": "A bond here is a distance within 0.4 Å of the sum of two covalent radii, or 0.3 Å with H.", "binding": "No atom of it is within bonding distance of the surface. It accepts 1 hydrogen bond.", "hydrogen_bonds_ang": [{"surface O–H···Cl": 2.21}], "height_of_its_lowest_Cl_over_the_outermost_O_ang": 2.1, "its_most_changed_bonds_free_and_adsorbed_ang": {"Si–Cl": [[2.081, 2.112]]}, "largest_move_in_the_slab_but_for_H_ang": {"O": 0.3}, "shortest_distance_to_its_periodic_images_ang": 7.11}, "parts_of_the_energy_eV": {"straining_the_slab": 0.11, "straining_the_adsorbate": 0.02, "joining_the_two_in_those_shapes": -0.58}, "rVV10's_term_within_the_whole_eV": -0.25, "bader_charges_e": {"net_on_the_adsorbate's_atoms": 0.04, "at_its_closest_bonds_before_and_after": {"surface H (which had bonds to 1 O)": [0.64, 0.63], "adsorbate Cl (which had bonds to 1 Si)": [-0.81, -0.79]}}, "dipole_of_the_free_adsorbate_debye": 2.26, "shift_of_the_vacuum_level_on_adsorption_eV": -0.62, "other_relaxed_structures": [{"binding": "No atom of it is within bonding distance of the surface. It accepts 1 hydrogen bond.", "energy_from_the_same_zero_eV": -0.42}, {"binding": "No atom of it is within bonding distance of the surface, and it has no ordinary hydrogen bond.", "energy_from_the_same_zero_eV": -0.34}], "structure": {"about": "In Å, from the slab's nearest atom, with z along the outward normal.", "cell_ang": [[11.121, 0.0, 0.0], [0.937, 11.766, 0.0], [0.0, 0.0, 30.0]], "adsorbate": ["Si -1.50 -0.29 2.85", "C -0.91 -1.88 2.11", "H -1.23 -2.73 2.73", "H -1.32 -2.03 1.11", "H 0.18 -1.92 2.05", "C -3.35 -0.19 2.98", "H -3.71 -0.92 3.70", "H -3.67 0.80 3.31", "H -3.81 -0.41 2.01", "C -0.69 0.05 4.49", "H -1.00 1.02 4.89", "H -0.96 -0.72 5.21", "H 0.40 0.05 4.39", "Cl -0.87 1.27 1.58"], "nearest_atoms_of_the_slab": ["H 0.00 0.00 0.00", "O -3.00 -0.60 -0.35", "H -3.30 0.33 -0.40", "H 1.14 -1.98 -0.39", "O -1.85 -2.65 -1.44", "O 1.56 -2.87 -0.37", "O 0.51 -0.43 -0.71", "Si -2.87 -1.43 -1.72", "O -3.85 1.94 -0.68", "H -4.78 2.04 -0.43", "O -0.04 4.17 -0.36", "O 0.85 2.07 -1.50", "Si -1.63 -4.19 -1.83", "O -2.17 -5.16 -0.62", "O -1.66 2.62 -1.96", "H -3.11 -5.13 -0.38"]}}, "orbital_levels_from_the_vacuum_eV": {"about": "A thin slab's edges differ from a thick crystal's, and may be those of either face. An empty level within 1.2 eV of the vacuum is left out.", "r²SCAN+rVV10": {"clean_slab_over_the_whole_zone": {"highest_filled": -8.49, "lowest_empty": -2.05}, "free_adsorbate": {"highest_filled": -7.3}, "with_the_adsorbate_on_the_mesh": {"highest_filled": -7.33, "lowest_empty": -1.43, "shares_of_those_on_the_adsorbate": [0.96, 0.01]}}, "HSE06": {"clean_slab_over_the_whole_zone": {"highest_filled": -9.4, "lowest_empty": -1.85}, "free_adsorbate": {"highest_filled": -7.95}, "with_the_adsorbate_on_the_mesh": {"highest_filled": -7.96, "lowest_empty": -1.24, "shares_of_those_on_the_adsorbate": [0.97, 0.02]}}}, "runs_below": "They are those on the slab with its adsorbate, and any that ran out of memory. The references' had like inputs, and are left out with their warnings. The first steps were stopped after six on purpose, which the DFT code can call a failure.", "run_times": ["relaxations with a learned potential, and not DFT (134 atoms): 46 s on one shared H100.", "search for poses with the learned potential PET-MAD-S 1.6.0 and D3 (134 atoms): 1,703 s on 16 vCPUs (AMD EPYC).", "r²SCAN+rVV10 first steps from several poses in the DFT code, 3 runs (134 atoms): 105 to 388 s each on 8 vCPUs (AMD EPYC, Intel Xeon).", "r²SCAN+rVV10 relaxation, 4 runs (134 atoms): 25 to 340 s each on 8 vCPUs (AMD EPYC, Intel Xeon).", "r²SCAN+rVV10 single point, 3 runs (134 atoms): 85 to 174 s each on 8 vCPUs (AMD EPYC, Intel Xeon).", "rev-vdW-DF2 and RPBE single points (134 atoms): 46 s on 8 vCPUs (AMD EPYC).", "HSE06 single point (134 atoms): 215 s on 8 vCPUs (AMD EPYC).", "ωB97M-V single point (134 atoms): 1,505 s on 8 vCPUs (Intel Xeon)."]}